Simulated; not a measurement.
{"formula": "Cs8I4Cl3F", "space_group": "R-3m", "property": "orbital make-up of the electronic states", "method": {"name": "r²SCAN+rVV10, with Löwdin's projections of the states", "program": "our DFT code", "known_error": "In our tests on 61 crystals, our DFT code and VASP agreed within 0.05 eV on a centre and 1 point on a share nine times in ten, but another choice of orbitals often changes a share by 10 to 60% of itself, and typically moves a centre by 0.1 eV, or by 0.3 for an early metal's d and 0.7 for a metal's p."}, "notes": ["Our DFT code projects the states on free atoms' orbitals, made orthogonal by Löwdin's method, and our own script averages over energy, so counts and shares are approximate.", "A shell's centre is the mean energy of the middle 80% of its filled states, over all its element's atoms, and its marks are the means around their 10% and 90% points. Its count includes its share of the bonds, so a formally empty shell has one too.", "What a shell has below the lowest energy that is counted, as in the 2s bands of N, O and F, is left out, so its count can be short.", "Energies are from the valence-band top, and states are counted down to −12 eV, or −17 for Cs 5p. A shell may have gaps between its marks, so its centre is a mean and needn't be a level. Weight in a distant band can pull a mark far out, and the centre too.", "The shares of the highest filled and the lowest empty state are means over any states that are degenerate with them. Those within 0.3 eV can differ, since a flatter band nearby can outweigh that state.", "The empty d shell of Cs isn't projected on, so the other atoms' shares take in part of that weight.", "These states are calculated without spin–orbit coupling, which would split Cs 5p and I 5p.", "The remaining notes are on the crystal's structure and ground state.", "The gap of a halide in r²SCAN+rVV10 is typically 25 to 35% too narrow, by our tests.", "With spin–orbit coupling a gap in r²SCAN+rVV10 is usually too narrow, so it needn't be nearer the real one than the gap without."], "caution": "Some of these results are doubtful; see the notes after them.", "values": {"filled_shells": {"Cs 5p": {"electrons_per_atom": 6.0, "centre_eV": -7.09, "lower_mark_eV": -7.3, "upper_mark_eV": -6.9}, "I 5p": {"electrons_per_atom": 5.7, "centre_eV": -0.5, "lower_mark_eV": -0.8, "upper_mark_eV": -0.1}, "Cl 3p": {"electrons_per_atom": 5.8, "centre_eV": -1.56, "lower_mark_eV": -1.7, "upper_mark_eV": -1.4}, "F 2p": {"electrons_per_atom": 5.9, "centre_eV": -1.57, "lower_mark_eV": -1.6, "upper_mark_eV": -1.5}}, "shares_within_0.3_eV_of_the_valence_band_top_percent": {"I 5p": 96, "the rest": 4}, "shares_within_0.3_eV_of_the_conduction_band_bottom_percent": {"I 5p": 1, "the rest": 98}, "shares_of_the_highest_filled_state_percent": {"I 5p": 97, "the rest": 2}, "shares_of_the_lowest_empty_state_percent": {"the rest": 100}}, "structure": {"cell": {"a": 10.092, "c": 24.97}, "sites": [["Cs", "6c", 0, 0, 0.2391], ["Cs", "18h", 0.1567, 0.8433, 0.5686], ["I", "3a", 0, 0, 0], ["I", "9e", 0.5, 0, 0], ["Cl", "9d", 0.5, 0, 0.5], ["F", "3b", 0, 0, 0.5]], "relaxed_in": "r²SCAN+rVV10", "starting_structure": "a calculated one from the Alexandria database"}, "ground_state": {"method": "r²SCAN+rVV10", "program": "our DFT code", "energy_above_hull_meV_per_atom": 73, "magnetic_order": "none"}, "notes_on_the_results": {"notes": ["The highest energy at which Cs 5p holds most of the states is −6.85 eV, and the next band begins 5.05 eV above that.", "The rest of the states lies in shells that aren't named, such as most elements' outer s, or in no orbital, as between the atoms. At the conduction-band bottom it is so large that the named shells are a poor description. Most metals' empty p shells aren't projected on, so their neighbours' counts and shares take in part of that weight."]}, "run_times": {"this_property": ["Our DFT code, r²SCAN+rVV10 single point with density of states (16 atoms, 3×3×3 k-mesh, 7×7×7 k-mesh for the density of states): 57 s on 16 vCPUs (Intel Xeon)."]}}